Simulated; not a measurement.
{"formula": "VWSe4", "space_group": "P-6m2", "property": "relaxed structure and formation energy", "method": {"name": "r²SCAN+rVV10", "program": "our DFT code", "known_error": "On layered crystals in our tests, it missed measured formation enthalpies by 0.08 eV per atom and volumes by 1.9% on average. Its competing phases and elements may have used any of our builds. Put on one zero, their energies agreed within 0.13 meV per atom in nine of ten, but about one magnetic run in fifty ended in another state."}, "notes": ["A learned potential took the relaxation's first steps, and DFT finished it. No distortion of lower symmetry was looked for, except any that an order of spins or orbitals brings, so the crystal may be unstable against one.", "The values with spin–orbit coupling rest on a further run, with no atom moved and the spins started along c. All the others leave it out. In our tests on six compounds, our DFT code and VASP differed by 0.01 eV per atom on average in the coupling's effect on the formation energy.", "The hull is built from a list of measured and predicted phases of these elements, in the same method. Most of those were relaxed by a learned potential and then loosely by DFT, which in a few left the potential's cell as it was.", "In our tests the cohesive energies of 22 transition metals missed by 0.4 eV per atom on average, and a compound carries its elements' errors in proportion.", "A label such as Se1 counts that element's sites, in the structure's order.", "Through its 6 Se, V shares edges with 6 V. Through its 6 Se, W shares edges with 6 W.", "The formation energy is relative to bcc V, bcc W and trigonal Se.", "Our list of phases has no other structure of this formula, so none was compared.", "r²SCAN+rVV10 can give a metal moments that are too large, or that the real one lacks, and can choose the wrong order."], "caution": "Some of these results are doubtful; see the notes after them.", "values": {"formation_energy_eV_per_atom": -0.732, "energy_above_hull_meV_per_atom": 4, "cohesive_energy_eV_per_atom": 4.75, "band_gap_eV": 0.0, "states_at_fermi_level_per_eV_per_atom": 0.07, "unenhanced_sommerfeld_coefficient_mJ_per_K2_per_mol_of_atoms": 0.17, "density_g_per_cm3": 7.4, "volume_Å3_per_atom": 20.6, "magnetic_order": "ferromagnetic", "kind_of_order_is_decided_in_this_method": false, "net_moment_μB_per_formula_unit": 0.99, "formation_energy_with_spin_orbit_eV_per_atom": -0.719, "band_gap_with_spin_orbit_eV": 0.0, "states_at_fermi_level_with_spin_orbit_per_eV_per_atom": 0.08, "dimensions_of_bonding": 2, "is_polar": false, "nearest_neighbours_Å": {"V–Se": 2.49, "W–Se": 2.53}, "neighbours": {"V": "6 Se at 2.49 Å and 6 V at 3.31 Å [VSe₆ trigonal prism]", "W": "6 Se at 2.53 Å and 6 W at 3.31 Å [WSe₆ trigonal prism]", "Se1": "3 W at 2.53 Å", "Se2": "3 V at 2.49 Å"}, "lowest_mixture_of_other_formulas": [{"formula": "WSe2", "space_group": "P6_3/mmc", "share_of_atoms": 0.5, "formation_energy_eV_per_atom": -0.614, "structure_is_from": "the Materials Project"}, {"formula": "V5Se8", "space_group": "C2/m", "share_of_atoms": 0.374, "formation_energy_eV_per_atom": -0.987, "structure_is_from": "the Materials Project"}, {"formula": "V2Se9", "space_group": "C2/c", "share_of_atoms": 0.126, "formation_energy_eV_per_atom": -0.471, "structure_is_from": "the Materials Project"}], "energy_above_that_mixture_meV_per_atom": 4}, "structure": {"cell": {"a": 3.314, "c": 12.994}, "sites": [["V", "1a", 0, 0, 0], ["W", "1d", "1/3", "2/3", 0.5], ["Se", "2g", 0, 0, 0.3722], ["Se", "2h", "1/3", "2/3", 0.1221]], "relaxed_in": "r²SCAN+rVV10", "before_relaxation": {"source": "a calculated one, made by putting other elements into a structure from the Materials Project or the Crystallography Open Database and relaxing it with the learned potential PET-OMat", "space_group": "P-6m2", "cell": {"a": 3.332, "c": 14.495}, "sites": [["V", "1a", 0, 0, 0], ["W", "1d", "1/3", "2/3", 0.5], ["Se", "2g", 0, 0, 0.3843], ["Se", "2h", "1/3", "2/3", 0.1106]]}}, "notes_on_the_results": {"notes": ["The states at the Fermi level are averaged over about 0.1 eV. Its bands overlap so little that this average may be what gives it most of them, so they and the Sommerfeld coefficient are only rough.", "The strongest bonds, judged by their lengths, form layers, and the shortest contact between those is Se–Se at 3.77 Å.", "The magnetic order is undecided, since the lowest states are too close to rank with confidence.", "The V ions lie on a symmetry axis and, by a rough count from the net moment, may have their d level partly filled, and no run started from a Jahn–Teller distortion that alternates from ion to ion. So r²SCAN+rVV10 could have missed a gap that needs such a distortion, or an order of the orbitals or charges.", "Any gap is under 0.05 eV, as the valence and conduction bands touch or nearly do. They are at most 0.02 eV apart.", "With spin–orbit coupling any gap is at most 0.02 eV.", "Its bands, in r²SCAN+rVV10, touch or overlap only slightly, and that functional can close a real gap."]}, "run_times": {"relaxation_and_ground_state": ["Our DFT code, r²SCAN+rVV10 single point, 10 runs (6 atoms): from 9 s (363 k-points, light settings) to 18 s (576 k-points, spin-polarised, light settings) on 4 vCPUs (AMD EPYC), summing to 2.3 min.", "Our DFT code, r²SCAN+rVV10 single point, 8 runs (spin-polarised, light settings): from 8 s (12 atoms, 242 k-points) to 50 s (24 atoms, 108 k-points) on 16 vCPUs (AMD EPYC), summing to 2.8 min.", "Our DFT code, r²SCAN+rVV10 relaxation (6 atoms, 162 k-points, spin-polarised, 8 steps): 37 s on 4 vCPUs (AMD EPYC).", "Our DFT code, r²SCAN+rVV10 relaxation, 3 runs (spin-polarised): from 11 s (6 atoms, 363 k-points, 4 steps) to 21 s (12 atoms, 450 k-points, 2 steps) on 16 vCPUs (AMD EPYC), summing to 47 s.", "Our DFT code, r²SCAN+rVV10 single point with band energies, 2 runs (6 atoms, 900 k-points, spin-polarised): 21 s (bands at 152 k-points) and 30 s (bands at 503 k-points) on 16 vCPUs (AMD EPYC).", "Our DFT code, r²SCAN+rVV10 single point with band energies, 3 runs (6 atoms, 900 k-points, spin-polarised): from 38 s (bands at 15 k-points) to 40 s (bands at 10 k-points) on 4 vCPUs (AMD EPYC), summing to 2.0 min.", "Our DFT code, r²SCAN+rVV10 single point with density of states (6 atoms, 243 k-points, 1,944-point k-mesh for the density of states, spin-polarised): 25 s on 16 vCPUs (AMD EPYC).", "Our DFT code, r²SCAN+rVV10+SOC single point with density of states (6 atoms, 243 k-points, 1,944-point k-mesh for the density of states): 1.8 min on 16 vCPUs (AMD EPYC).", "Our DFT code, r²SCAN+rVV10+SOC single point with band energies (6 atoms, 243 k-points, bands at 14 k-points): 15 s on 16 vCPUs (AMD EPYC).", "Together these used 2.2 vCPU-hours."]}}